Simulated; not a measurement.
{"formula": "KCuCdF6", "space_group": "Imma", "property": "relaxed structure and formation energy", "method": {"name": "r²SCAN", "program": "dft", "known_error": "On oxides and halides in our tests, it missed measured formation enthalpies by 0.07 eV per atom and volumes by 1% on average. Its competing phases and elements may have used any of our builds. Put on one zero, their energies agreed within 0.13 meV per atom in nine of ten, but about one magnetic run in fifty ended in another state."}, "notes": ["DFT took every step of the relaxation. No distortion of lower symmetry was looked for, except any that an order of spins or orbitals brings, so the crystal may be unstable against one.", "The hull is built from a list of measured and predicted phases of these elements, in the same method. Most of those were relaxed by a learned potential and then loosely by DFT, which in a few left the potential's cell as it was.", "In our tests the cohesive energies of 22 transition metals missed by 0.4 eV per atom on average, and a compound carries its elements' errors in proportion.", "A label such as F1 counts that element's sites, in the structure's order.", "The formation energy is relative to bcc K, fcc Cu, hcp Cd and F₂ molecules.", "Our list of phases has no other structure of this formula, so none was compared.", "r²SCAN can choose the wrong magnetic order, or give one to a crystal that really has none."], "caution": "Some of these results are doubtful; see the notes after them.", "values": {"formation_energy_eV_per_atom": -2.285, "energy_above_hull_meV_per_atom": 14, "cohesive_energy_eV_per_atom": 3.52, "band_gap_eV": 1.47, "gap_is_direct": true, "least_direct_gap_eV": 1.47, "density_g_per_cm3": 4.23, "volume_Å3_per_atom": 14.36, "magnetic_order": "antiferromagnetic", "kind_of_order_is_decided_in_this_method": true, "net_moment_μB_per_formula_unit": 0.0, "dimensions_of_bonding": 3, "is_polar": false, "nearest_neighbours_Å": {"Cu–F": 1.87, "Cd–F": 2.15, "K–F": 2.83}, "neighbours": {"K": "9 F (4 at 2.83, 1 at 2.86 and 4 at 2.93 Å)", "Cu": "6 F at 1.87 Å [CuF₆ octahedron, angles 85 to 95°]", "Cd": "8 F (2 at 2.15, 4 at 2.38 and 2 at 2.65 Å) [distorted CdF₈ hexagonal bipyramid]", "F1": "2 Cu at 1.87 Å (146° apart) and 2 Cd at 2.65 Å", "F2": "2 Cd at 2.15 Å (116° apart) and 1 K at 2.86 Å", "F3": "1 Cu at 1.87 Å, 1 Cd at 2.38 Å (Cu–F–Cd 113°) and 2 K at 2.83 and 2.93 Å"}, "shortest_distances_of_other_pairs_Å": {"Cu–Cd": 3.55, "Cu–Cu": 3.59, "Cd–Cd": 3.65, "K–Cu": 3.84}, "lowest_mixture_of_other_formulas": [{"formula": "KCuF4", "space_group": "Cmcm", "share_of_atoms": 0.667, "formation_energy_eV_per_atom": -2.201, "structure_is_from": "our own calculations"}, {"formula": "CdF2", "space_group": "Fm-3m", "share_of_atoms": 0.333, "formation_energy_eV_per_atom": -2.495, "structure_is_from": "the Materials Project"}], "energy_above_that_mixture_meV_per_atom": 14}, "structure": {"cell": {"a": 7.309, "b": 7.171, "c": 9.865}, "sites": [["K", "4e", 0, 0.25, 0.6559], ["Cu", "4a", 0, 0, 0], ["Cd", "4c", 0.25, 0.25, 0.25], ["F", "4e", 0, 0.25, 0.0555], ["F", "4e", 0, 0.25, 0.3656], ["F", "16j", 0.1804, 0.0307, 0.8672]], "relaxed_in": "r²SCAN", "before_relaxation": {"source": "a calculated one from the Alexandria database", "space_group": "Imma", "cell": {"a": 7.305, "b": 7.525, "c": 9.871}, "sites": [["K", "4e", 0, 0.25, 0.6534], ["Cu", "4a", 0, 0, 0], ["Cd", "4c", 0.25, 0.25, 0.25], ["F", "4e", 0, 0.25, 0.0645], ["F", "4e", 0, 0.25, 0.3714], ["F", "16j", 0.1819, 0.0318, 0.8669]]}}, "notes_on_the_results": {"notes": ["Through its 6 F, Cu shares edges with 4 Cd, and corners with 2 Cu (Cu–F–Cu 146°). Through its 8 F, Cd shares edges with 4 Cu and 2 Cd. That count leaves out K.", "Started from a learned potential's guess instead, DFT relaxes the crystal into another form, which isn't clearly lower.", "The band gap is direct, at the zone-boundary point k = (0, 0.5, 0.5). Here k is in the reciprocal axes of the conventional cell.", "Without a U, the gap in r²SCAN of a compound with moments on an open d shell can be several times too narrow."]}, "run_times": {"relaxation_and_ground_state": ["The learned potential PET-MAD, first guess at the structure, which DFT may not use (18 atoms): 17 s on 4 vCPUs (Intel Xeon).", "r²SCAN single point, 8 runs (18 atoms): from 15 s (72 k-points, light settings) to 55 s (45 k-points, spin-polarised) on 4 vCPUs (Intel Xeon), summing to 4.0 min.", "r²SCAN single point, 13 runs (spin-polarised): from 10 s (18 atoms, 72 k-points, light settings) to 32 s (72 atoms, 16 k-points, light settings) on 16 vCPUs (Intel Xeon), summing to 4.6 min.", "r²SCAN relaxation, 4 runs (18 atoms): from 11 s (4×4×4 k-mesh, spin-polarised, 3 steps) to 26 s (48 k-points, spin-polarised, 6 steps) on 16 vCPUs (Intel Xeon), summing to 73 s.", "r²SCAN single point with band energies, 2 runs (18 atoms, 144 k-points, spin-polarised): 25 s (bands at 52 k-points) and 44 s (bands at 81 k-points) on 16 vCPUs (Intel Xeon).", "Together these used 2.1 vCPU-hours."]}}